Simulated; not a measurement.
{"fragment": "Ru(cyclo[C(CH2CH2)CHCHCHCHCH])", "formula": "RuC8H9", "face": "Ru(10-15)", "about": "Part of a network of reactions for the thermal atomic layer deposition of Ru on itself. The slab was cut from the crystal at rev-vdW-DF2's lattice (a = 2.711, c = 4.276 Å), and is 7.2 Å thick, with its lowest 50% of atoms held. It has narrow (0001) terraces, between steps of both close-packed sorts. In rev-vdW-DF2's tests of this slab with Cl, CO and an adatom, a finer k-mesh than the energies' moved an energy of adsorption by up to 0.01 eV (0.6%), a wider cell (where the site was the same) by 0.01 eV (0.6%), and more held layers by 0.13 eV (7.0%), where the percentages are of those energies' mean size.", "method": "Plane-wave PAW DFT. rev-vdW-DF2 made the structures and vibrations, from starts that learned potentials proposed, and r²SCAN+rVV10, optB88-vdW and RPBE are single points on those structures. optB88-vdW is close kin to rev-vdW-DF2, so their agreement shows little, and RPBE has no dispersion, so it binds large fragments too weakly. A star marks what is adsorbed. Each fragment is alone in its cell on a clean face, where a film that grows is crowded and rough. Energies are electronic, with no zero-point energy unless they say so. The slab is Ru80, with its lowest 40 atoms held, in a cell of 1.35 nm² by 25 Å, with a dipole correction. Its k-mesh is 2×2 shifted for structures and 3×3 for energies, which are extrapolated from a Gaussian smearing of 0.2 eV. Each energy had a search for lower electronic states. rev-vdW-DF2's also tested for a magnet, and the other methods have spin only where it found one. Free molecules and solids were relaxed in rev-vdW-DF2 too, in cells and meshes of their own, and each method has one cutoff for them and the slab. Atoms count as bonded within 1.22 times the sum of their covalent radii plus 0.1 Å, and hollows of different stacking aren't told apart. Wavenumbers are with the slab held still, so by the reduced mass the stretch of a bond to one of its atoms is too low, by up to about half where that atom is much the lighter.", "search": "The learned potential PET-MAD relaxed 112 starts, which were made by docking it at random sites. It then tried 96 changes to the lowest. Another learned potential relaxed 144 more starts. DFT relaxed 6 of the proposed structures. Its state came from none of those searches' starts, but from a second search or a saddle's descent.", "known_errors": ["Against 9 binding energies of H, O and small molecules on Ru, Rh and Ir, derived from measurements, the mean absolute error was 0.33 eV (29% of the mean size) in rev-vdW-DF2, 0.49 (43%) in r²SCAN+rVV10, 0.33 (29%) in optB88-vdW and 0.29 (25%) in RPBE. In rev-vdW-DF2, all of them were too strong. RPBE's error is mostly that of NH₃ and two alkanes, which it binds too weakly or not at all. In rev-vdW-DF2, 7 differences between them of over 0.2 eV (0.61 on average) were 25% off, and 100% had the right sign. So rev-vdW-DF2 missed our pass mark (0.2 eV and 25%, with differences under 50% off and 85% right in sign). Trends between faces are barely tested. No measured case had a halogen, a precursor or a large ligand, or was on Mo or a compound.", "In all 26 whole reactions that were checked against tabulated enthalpies (of metal halides, carbonyls and RuO₄), all four methods put the way from the gaseous precursor to the film too far uphill, by a mean 1.6 to 1.9 eV a molecule (47% to 57% of the mean size). Their spread doesn't show this error, and how it's shared among the steps is unknown.", "A random 75 early fragments were searched again, about three times as hard and from another seed. In rev-vdW-DF2 that found a state over 0.1 eV lower (3% of a mean formation energy) in 6 of them, by at most 0.8 eV. The larger ones among them had had about 50 to 65 starts on PET-MAD, where later ones have 112."], "first_starts_that_became_something_else_on_PET-MAD": {"Ru(cyclo[C(CH2CH2)CHCCCHCH])* + 2 H*": 1, "Ru(cyclo[C(CH2CH)CHCHCHCHCH])* + H*": 1, "Ru(cyclo[C(CH2CH2)CHCCHCHCH])* + H*": 1, "RuH(cyclo[C(CH2CH2)CCHCHCHCH])*": 1}, "formation_energy_eV": {"reaction": "Ru(solid) + 8 CH4(g) → Ru(cyclo[C(CH2CH2)CHCHCHCHCH])* + 11.5 H2(g)", "rev-vdW-DF2": 5.28, "r²SCAN+rVV10": 5.96, "optB88-vdW": 5.3, "RPBE": 8.1, "range": "2.82 eV, 46% of their mean size (0.68 eV without RPBE)", "signs": "agree"}, "in_rev-vdW-DF2": {"bonded": "Ru to 5 Ru; C to 1 Ru (×5)", "bonds_to_the_slab_Å": {"Ru1–Ru(s)": [2.46, 2.5, 2.52, 2.75, 2.79], "C2–Ru(s)": [2.09], "C8–Ru(s)": [2.24], "C13–Ru(s)": [2.29], "C15–Ru(s)": [2.24], "C17–Ru(s)": [2.29]}, "own_bonds_Å": {"C2–C5": 1.53, "C5–C8": 1.52, "Ru1–C9": 2.31, "C8–C9": 1.45, "Ru1–C11": 2.17, "C9–C11": 1.42, "C11–C13": 1.45, "C13–C15": 1.43, "C8–C17": 1.43, "C15–C17": 1.46}, "bader_charge_e": -0.39, "bader_charges_e": {"Ru1": 0.12, "C2": -0.2, "C5": 0.06, "C8": -0.07, "C9": -0.1, "C11": -0.12, "C13": -0.1, "C15": -0.1, "C17": -0.11}, "work_function_eV": {"clean": 4.87, "with_it": 4.17}, "d_band_centre_of_the_bonded_atoms_when_clean_eV": -1.43, "largest_move_of_a_slab_atom_Å": 0.1, "wavenumbers_cm-1": "65 82 91 125 164 164 171 257 281 296 329 366 444 450 460 514 565 588 630 727 734 773 819 835 849 863 904 949 962 973 1031 1053 1106 1113 1144 1181 1259 1299 1343 1353 1369 1386 1416 1433 1454 2838 2893 2950 2964 3046 3055 3058 3066 3076", "poses_and_their_eV_above_it_on_the_structures_mesh": [["Ru to 5 Ru; C to 1 Ru (×5)", 0.0], ["Ru to 5 Ru; C to 1 Ru (×6); H to 1 Ru", 0.16], ["Ru to 5 Ru; C to 1 Ru (×6)", 0.21], ["Ru to 5 Ru; C to 1 Ru (×5)", 0.24], ["Ru to 5 Ru; C to 1 Ru (×5)", 0.4]], "structure_Å": "Ru1 0.00 0.00 0.53; C2 2.09 -3.85 1.83; H3 1.00 -3.74 1.77; H4 2.31 -4.84 2.29; C5 2.77 -2.72 2.62; H6 3.86 -2.83 2.58; H7 2.49 -2.81 3.70; C8 2.40 -1.33 2.17; C9 1.05 -0.85 2.41; H10 0.32 -1.58 2.78; C11 0.75 0.54 2.50; H12 -0.15 0.87 3.02; C13 1.78 1.51 2.19; H14 1.61 2.55 2.49; C15 3.11 1.07 1.91; H16 3.95 1.76 2.06; C17 3.41 -0.36 1.89; H18 4.45 -0.66 1.97; Ru(s) -0.04 1.42 -1.52; Ru(s) 0.28 -1.45 -1.51; Ru(s) -2.13 -0.25 -0.67; Ru(s) 2.18 1.57 -0.06; Ru(s) 2.48 -1.12 -0.06; Ru(s) 2.89 -3.80 -0.11"}, "run_times": ["a search for a fragment's poses with the learned potential PET-MAD (98 atoms): 1,440 s on 16 vCPUs (Intel Xeon).", "relaxations with a learned potential, and not DFT (98 atoms): 29 s on one shared H100.", "rev-vdW-DF2 relaxation of a slab, 7 runs (80 to 98 atoms): 45 to 1,680 s each on 16 vCPUs (AMD EPYC, Intel Xeon).", "rev-vdW-DF2 single point on a slab, with a search for lower electronic states, 3 runs (80 to 98 atoms): 31 to 444 s each on 16 vCPUs (AMD EPYC).", "r²SCAN+rVV10 single point on a slab, with a search for lower electronic states, 2 runs (80 to 98 atoms): 170 to 819 s each on 16 vCPUs (AMD EPYC, Intel Xeon).", "optB88-vdW single point on a slab, with a search for lower electronic states, 2 runs (80 to 98 atoms): 45 to 167 s each on 16 vCPUs (AMD EPYC, Intel Xeon).", "RPBE single point on a slab, with a search for lower electronic states, 2 runs (80 to 98 atoms): 39 to 59 s each on 16 vCPUs (AMD EPYC).", "rev-vdW-DF2 force constants of an adsorbate by finite differences in the DFT code, 3 runs (98 atoms): 1,129 to 1,799 s each on 16 vCPUs (Intel Xeon)."]}